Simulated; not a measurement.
{"formula": "Ba11Ta6S26", "space_group": "P1", "property": "orbital make-up of the electronic states", "method": {"name": "r²SCAN+rVV10, with Löwdin's projections of the states", "program": "our DFT code", "known_error": "In our tests on 61 crystals, our DFT code and VASP agreed within 0.05 eV on a centre and 1 point on a share nine times in ten, but another choice of orbitals often changes a share by 10 to 60% of itself, and typically moves a centre by 0.1 eV, or by 0.3 for an early metal's d and 0.7 for a metal's p."}, "notes": ["Our DFT code projects the states on free atoms' orbitals, made orthogonal by Löwdin's method, and our own script averages over energy, so counts and shares are approximate.", "A shell's centre is the mean energy of the middle 80% of its filled states, over all its element's atoms, and its marks are the means around their 10% and 90% points. Its count includes its share of the bonds, so a formally empty shell has one too.", "Energies are from the valence-band top, and states are counted down to −17 eV. A shell may have gaps between its marks, so its centre is a mean and needn't be a level. Weight in a distant band can pull a mark far out, and the centre too.", "The shares of the highest filled and the lowest empty state are means over any states that are degenerate with them. Those within 0.3 eV can differ, since a flatter band nearby can outweigh that state.", "The rest of the states lies in shells that aren't named, such as most elements' outer s, or in no orbital, as between the atoms. Most metals' empty p shells aren't projected on, so their neighbours' counts and shares take in part of that weight.", "The empty d shell of Ba is projected on for the shares, and not for the counts.", "The d shell of Ba is wide enough to take in part of the neighbours' states, so its weight in the filled states can be too high.", "These states are calculated without spin–orbit coupling, which would split Ba 5p and Ta 5d."], "caution": "The crystal's structure or ground state is in some doubt; see the notes after the results.", "structure": {"cell": {"a": 6.818, "b": 11.957, "c": 14.45, "alpha": 82.44, "beta": 75.27, "gamma": 89.51}, "sites": [["Ba", "1a", 0, 0, 0], ["Ba", "1a", 0.0263, 0.3629, 0.7895], ["Ba", "1a", 0.111, 0.727, 0.6099], ["Ba", "1a", 0.2098, 0.431, 0.3925], ["Ba", "1a", 0.3088, 0.7902, 0.2045], ["Ba", "1a", 0.4096, 0.4593, 0.0031], ["Ba", "1a", 0.517, 0.8558, 0.7872], ["Ba", "1a", 0.6229, 0.2204, 0.6118], ["Ba", "1a", 0.7152, 0.9278, 0.3987], ["Ba", "1a", 0.8118, 0.2995, 0.2076], ["Ba", "1a", 0.925, 0.6568, 0.9927], ["Ta", "1a", 0.0559, 0.0342, 0.7307], ["Ta", "1a", 0.1648, 0.0877, 0.4936], ["Ta", "1a", 0.2886, 0.1099, 0.2537], ["Ta", "1a", 0.5615, 0.5311, 0.7287], ["Ta", "1a", 0.6457, 0.5835, 0.4961], ["Ta", "1a", 0.7832, 0.6189, 0.2632], ["S", "1a", -0.0072, 0.8558, 0.8169], ["S", "1a", 0.0134, 0.056, 0.2015], ["S", "1a", 0.0757, 0.5513, 0.178], ["S", "1a", 0.1413, 0.2244, 0.602], ["S", "1a", 0.2186, 0.9393, 0.3829], ["S", "1a", 0.2591, 0.6093, 0.8022], ["S", "1a", 0.2989, 0.0964, 0.8019], ["S", "1a", 0.3142, 0.7951, 0.9966], ["S", "1a", 0.3033, 0.3029, 0.2013], ["S", "1a", 0.3591, 0.9704, 0.5957], ["S", "1a", 0.3614, 0.4805, 0.6018], ["S", "1a", 0.4676, 0.1686, 0.3806], ["S", "1a", 0.4563, 0.6836, 0.3976], ["S", "1a", 0.5068, 0.3509, 0.8088], ["S", "1a", 0.5601, 0.5512, 0.1848], ["S", "1a", 0.5497, 0.0507, 0.1448], ["S", "1a", 0.6262, 0.7233, 0.6022], ["S", "1a", 0.7101, 0.4376, 0.3888], ["S", "1a", 0.7551, 0.6042, 0.816], ["S", "1a", 0.7836, 0.119, 0.8186], ["S", "1a", 0.8062, 0.8035, 0.1854], ["S", "1a", 0.8562, 0.4754, 0.5982], ["S", "1a", 0.8727, 0.9802, 0.6061], ["S", "1a", 0.9357, 0.3933, 0.9979], ["S", "1a", 0.9588, 0.6763, 0.389], ["S", "1a", 0.9509, 0.1826, 0.4073]], "relaxed_in": "r²SCAN+rVV10", "starting_structure": "a calculated one from the Materials Project"}, "values": {"filled_shells": {"Ba 5p": {"electrons_per_atom": 6.0, "centre_eV": -12.41, "lower_mark_eV": -13.1, "upper_mark_eV": -11.4}, "Ta 5d": {"electrons_per_atom": 3.6, "centre_eV": null, "lower_mark_eV": null, "upper_mark_eV": -1.8}, "S 3p": {"electrons_per_atom": 4.9, "centre_eV": -2.19, "lower_mark_eV": -4.1, "upper_mark_eV": -0.5}}, "shares_within_0.3_eV_of_the_valence_band_top_percent": {"S 3p": 92, "Ba 5d": 4, "Ta 5d": 2, "the rest": 2}, "shares_within_0.3_eV_of_the_conduction_band_bottom_percent": {"Ta 5d": 49, "S 3p": 35, "Ba 5d": 7, "the rest": 9}, "shares_of_the_highest_filled_state_percent": {"S 3p": 97, "Ba 5d": 1, "Ta 5d": 1, "the rest": 1}, "shares_of_the_lowest_empty_state_percent": {"Ta 5d": 51, "S 3p": 30, "Ba 5d": 7, "the rest": 11}}, "ground_state": {"method": "r²SCAN+rVV10", "program": "our DFT code", "energy_above_hull_meV_per_atom": 22, "magnetic_order": "none"}, "notes_on_the_results": {"notes": ["Part of Ta 5d lies far down, among the s bands, which pull its lower mark down to −10.5 eV, and can pull its centre too, which comes out at −3.88 eV, so neither is given as a value.", "The highest energy at which Ba 5p holds most of the states is −12.11 eV, with no empty range between that and the next filled states.", "The remaining notes are on the crystal's structure and ground state.", "The crystal's relaxation moved far from the starting structure.", "At its size, the gap in r²SCAN+rVV10 is typically 20 to 40% too narrow, by our tests, and can be under half the real one."]}, "run_times": {"this_property": ["Our DFT code, r²SCAN+rVV10 single point with density of states, 2 runs (43 atoms, 45 k-points, 180-point k-mesh for the density of states): 10 to 13 min each on 16 vCPUs (AMD EPYC).", "Of these, the runs added for the analysis of the shells (methods run: r²SCAN+rVV10) used 2.7 vCPU-hours.", "Of these, the runs added for the analysis of the band edges (methods run: r²SCAN+rVV10) used 3.5 vCPU-hours.", "A calculation may also rest on runs that weren't added for it."]}}